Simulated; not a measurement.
{"step": "Ir(Cp)* → Ir(cyclo[CCHCHCHCH])* + H*", "abbreviations": {"Cp": "cyclopentadienyl, C5H5"}, "face": "Ir(111)", "about": "Part of a network of reactions for the thermal atomic layer deposition of Ir on itself. The slab was cut from the crystal at rev-vdW-DF2's lattice (a = 3.859 Å), and is 11.1 Å thick, with its lowest 67% of atoms held. In rev-vdW-DF2's tests of this slab with Cl, CO and an adatom, a finer k-mesh than the energies' moved an energy of adsorption by up to 0.02 eV (1.0%), a wider cell (where the site was the same) by 0.05 eV (2.3%), and more held layers by 0.06 eV (2.9%), where the percentages are of those energies' mean size.", "method": "Plane-wave PAW DFT in our DFT code. rev-vdW-DF2 made the structures and vibrations, from starts that learned potentials proposed, and r²SCAN+rVV10, optB88-vdW and RPBE are single points on those structures. optB88-vdW is close kin to rev-vdW-DF2, so their agreement shows little, and RPBE has no dispersion, so it binds large fragments too weakly. A star marks what is adsorbed. Each fragment is alone in its cell on a clean face, where a film that grows is crowded and rough. Energies are electronic, with no zero-point energy unless they say so. The slab is Ir96, with its lowest 64 atoms held, in a cell of 1.03 nm² by 30 Å, with a dipole correction. Its k-mesh is 2×2 shifted for structures and 3×3 shifted for energies, which are extrapolated from a Gaussian smearing of 0.2 eV. Each energy had a search for lower electronic states. rev-vdW-DF2's also tested for a magnet, and the other methods have spin only where it found one. Wavenumbers are with the slab held still, so by the reduced mass the stretch of a bond to one of its atoms is too low, by up to about half where that atom is much the lighter. Reactants and products are each at their lowest found, and apart, from runs that aren't among those timed here. Atoms count as bonded within 1.22 times the sum of their covalent radii plus 0.1 Å, and hollows of different stacking aren't told apart.", "search": "The learned potential PET-MAD began 18 scans and 40 guesses with the bonds half made, and refined the lowest, which it also tried at 24 other places. Another learned potential climbed from 32 copies of the lowest tops. DFT tried 2 of the lowest paths, and a lower one may exist. Moves between sites and conformers are taken to be faster than the step. One calculator jumped between all these structures, which is the likely cause of any warning on its trajectory's energy.", "known_errors": ["Against 15 barriers of small molecules on Ru, Rh, Ir and NiAl, derived from measurements (three are those of functionals that match molecular beams, one of them RPBE), the mean absolute error was 0.41 eV (46% of the mean size) in rev-vdW-DF2, 0.50 (55%) in r²SCAN+rVV10, 0.35 (39%) in optB88-vdW and 0.16 (18%) in RPBE. On average rev-vdW-DF2 put the 7 from the gas 0.56 eV (77%) too low, the 5 splittings on the surface 0.29 eV (31%) too low and the 3 recombinations 0.28 eV (22%) too high. In rev-vdW-DF2, 29 differences between them of over 0.2 eV (0.87 on average) were 58% off, and 86% had the right sign. So rev-vdW-DF2 missed our pass mark (0.2 eV and 25%, with differences under 50% off and 85% right in sign). RPBE met it. Trends between faces are barely tested. No measured case had a halogen, a precursor or a large ligand, or was on Mo or a silicide.", "In all 26 whole reactions that were checked against tabulated enthalpies (of metal halides, carbonyls and RuO₄), all four methods put the way from the gaseous precursor to the film too far uphill, by a mean 1.6 to 1.9 eV a molecule (47% to 57% of the mean size). Their spread doesn't show this error, and how it's shared among the steps is unknown.", "A random 162 steps were searched again on PET-MAD alone, about three times as hard and from another seed. In rev-vdW-DF2 its top was over 0.1 eV lower (about 14% of a typical barrier) in 24, and that much higher in 11. Only 10 of the lower ones were converged saddles that lead to the products, and those were at most 0.5 eV lower.", "As a test of the program alone, VASP made r²SCAN+rVV10 single points on the same structures for 1099 steps of smaller fragments without spin. Its barriers differed from our DFT code's by a mean 0.004 eV (0.6% of their mean size), and by at most 0.03."], "outcome": "The top is a saddle that was converged on DFT's forces, with a negative curvature along its mode. DFT relaxations from its two sides gave the structures before and after it. Those could stop at 0.05 eV/Å, so either may be a shelf and no true minimum.", "top_above_the_reactants_eV": {"rev-vdW-DF2": 1.43, "r²SCAN+rVV10": 1.45, "optB88-vdW": 1.51, "RPBE": 1.75, "range": "0.32 eV, 21% of their mean size (0.08 eV without RPBE)"}, "reaction_energy_eV": {"rev-vdW-DF2": 0.62, "r²SCAN+rVV10": 0.55, "optB88-vdW": 0.75, "RPBE": 1.4, "range": "0.85 eV, 102% of their mean size (0.20 eV without RPBE)", "signs": "agree"}, "rates": {"about": "By transition-state theory, at kT/h over the highest in free energy of the top and the two sides, with no tunnelling, diffusion or count of equivalent paths. Where two fragments meet, a constant is per site, and is to be multiplied by both coverages. The adsorbate's atoms vibrate harmonically on a rigid slab, with imaginary modes and those under 50 cm⁻¹ raised to that, which understates the entropy of what is loosely bound.", "°C": [200, 300, 400], "forward": {"rev-vdW-DF2_zero_point_change_to_the_top_eV": -0.16, "rev-vdW-DF2_prefactor_over_the_top_at_300_°C_per_s": "6.2e+11", "log10_rate_constant_per_s": {"rev-vdW-DF2": [-1.8, 0.7, 2.4], "r²SCAN+rVV10": [-2.0, 0.4, 2.2], "optB88-vdW": [-2.6, 0.0, 1.8], "RPBE": [-5.1, -2.1, 0.0], "range": [3.3, 2.8, 2.4], "range_without_RPBE": [0.8, 0.7, 0.6]}}, "backward": {"rev-vdW-DF2_zero_point_change_to_the_top_eV": -0.02, "rev-vdW-DF2_prefactor_over_the_top_at_300_°C_per_s": "2.0e+13", "log10_rate_constant_per_s": {"rev-vdW-DF2": [4.8, 6.3, 7.4], "r²SCAN+rVV10": [3.8, 5.5, 6.7], "optB88-vdW": [5.4, 6.8, 7.8], "RPBE": [9.7, 10.4, 10.9], "range": [5.9, 4.9, 4.2], "range_without_RPBE": [1.6, 1.3, 1.1]}}}, "in_rev-vdW-DF2": {"apart": {"Ir(Cp)*": "Ir to 3 Ir", "Ir(cyclo[CCHCHCHCH])*": "Ir to 3 Ir; C to 1 Ir (×5)", "H*": "H to 1 Ir"}, "along_the_path": {"before": {"eV_against_the_top_on_the_structures_mesh": -1.33, "parting_C4–H5_Å": 1.09, "bonded": "Ir to 3 Ir"}, "top": {"eV_against_the_top_on_the_structures_mesh": 0.0, "parting_C4–H5_Å": 1.38, "bonded": "Ir to 3 Ir; C to 1 Ir; H to 1 Ir"}, "after": {"eV_against_the_top_on_the_structures_mesh": -0.59, "parting_C4–H5_Å": 2.76, "bonded": "Ir to 3 Ir; C to 1 Ir; H to 3 Ir"}}, "at_the_top": {"bonds_to_the_slab_Å": {"Ir1–Ir(s)": [2.46, 2.62, 2.62], "C4–Ir(s)": [2.13], "H5–Ir(s)": [1.69]}, "own_bonds_Å": {"Ir1–C2": 2.23, "Ir1–C4": 2.27, "C2–C4": 1.46, "C4–H5": 1.38, "Ir1–C6": 2.23, "C4–C6": 1.46, "Ir1–C8": 2.25, "C6–C8": 1.43, "Ir1–C10": 2.25, "C2–C10": 1.43, "C8–C10": 1.43}, "bader_charge_e": 0.19, "bader_charges_e": {"Ir1": 0.2, "C2": -0.07, "C4": -0.15, "C6": -0.07, "C8": -0.08, "C10": -0.09}, "work_function_eV": {"clean": 5.75, "with_it": 4.3}, "d_band_centre_of_the_bonded_atoms_when_clean_eV": -2.13, "largest_move_of_a_slab_atom_Å": 0.32, "wavenumbers_cm-1": "535i 62 81 102 143 182 202 310 318 373 501 529 590 784 784 805 820 874 879 969 1010 1041 1078 1158 1252 1306 1361 1376 1799 3127 3127 3147 3159", "structure_Å": "Ir1 0.00 0.00 2.04; C2 -2.03 0.16 2.97; H3 -2.73 0.94 2.71; C4 -1.95 -1.14 2.29; H5 -3.11 -1.81 1.93; C6 -0.86 -1.84 2.97; H7 -0.52 -2.84 2.71; C8 -0.33 -1.02 4.01; H9 0.48 -1.30 4.68; C10 -1.05 0.21 4.01; H11 -0.89 1.06 4.68; Ir(s) 0.09 -1.61 -0.04; Ir(s) -1.36 0.86 -0.03; Ir(s) 1.42 0.81 0.20; Ir(s) -2.66 -1.54 0.32"}}, "doubts": ["Some of these results are doubtful; see the notes after them."], "notes_on_the_results": {"doubts": ["Ir(cyclo[CCHCHCHCH])* has a ring that lies on the slab, and holds its Ir by only one carbon, so it's well on the way to splitting."]}, "run_times": ["a search for a fragment's poses with the learned potential PET-MAD (107 atoms): 522 s on 16 vCPUs (AMD EPYC).", "a search for a step's saddles with the learned potential PET-MAD (107 atoms): 2,040 s on 16 vCPUs (AMD EPYC).", "rev-vdW-DF2 search for a saddle and its ends in our DFT code, with the learned potential PET-MAD choosing the steps (107 atoms): 1,772 s on 16 vCPUs (AMD EPYC).", "rev-vdW-DF2 relaxation of a slab in our DFT code (96 atoms): 58 s on 16 vCPUs (AMD EPYC).", "rev-vdW-DF2 single point on a slab in our DFT code, with a search for lower electronic states, 3 runs (96 to 107 atoms): 37 to 798 s each on 16 vCPUs (AMD EPYC).", "r²SCAN+rVV10 single point on a slab in our DFT code, with a search for lower electronic states, 2 runs (96 to 107 atoms): 276 to 307 s each on 16 vCPUs (AMD EPYC).", "optB88-vdW single point on a slab in our DFT code, with a search for lower electronic states, 2 runs (96 to 107 atoms): 70 to 164 s each on 16 vCPUs (AMD EPYC).", "RPBE single point on a slab in our DFT code, with a search for lower electronic states, 2 runs (96 to 107 atoms): 52 to 104 s each on 16 vCPUs (AMD EPYC).", "searches for saddles and their ends with a learned potential, and not DFT (107 atoms): 16 s on one shared H100.", "rev-vdW-DF2 force constants of an adsorbate by finite differences in our DFT code, 2 runs (107 atoms): 1,126 to 1,156 s each on 16 vCPUs (AMD EPYC)."]}